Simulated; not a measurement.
{"material": "amorphous Ca₀.₇Al₀.₃O₁.₁₅ on 4H-SiC", "family": "amorphous insulators on GaN and silicon carbide", "design": {"channel": "4H-SiC", "host": "Ca", "guest": "Al", "share": 0.3, "nitrogen": 0}, "what": "one periodic stack of amorphous Ca₀.₇Al₀.₃O₁.₁₅ and 4H-SiC(0001), with two interfaces", "formula": "Al16Ca37C120H24O73Si120", "method": "Quenched from the melt with the learned potential PET-MAD, and partly relaxed in r²SCAN with the channel's inner planes held. The barriers use this stack's line-up, HSE06 edges for the channel, and dielectric-dependent PBE0 edges for the vibrating glass. The channel is two mirrored halves, whose backs are capped with hydrogen and face each other across a gap.", "check_against_measurements": {"summary": "Barriers for holes were compared with 18 photoemission values from three groups, mostly of simple oxides on GaN. A change of insulator within one group's values was 0.63 eV off, against 1.03 eV for predicting no change, but among the metal oxides alone it was hardly better than predicting no change. Barriers for electrons failed the same check (1.6 eV off, no better than no change), and oxynitrides, the interface's own dipole and the other properties are unchecked.", "properties": {"barrier for holes": {"bar": "missed, with an error in a change of 0.63 eV, where 0.5 was allowed and predicting no change gives 1.03", "least_change_taken_as_resolved": "0.65 eV"}}, "failed": {"barrier for electrons": "an error in a change of 1.63 eV, against a bar of 0.50 and 1.60 for predicting no change"}}, "known_limit": "Against 12 measured cases on GaN and SiC, ten of this method's conduction edges were within about 0.8 eV, as often high as low. MgO's was about 3 eV too low, and that of an oxide of Al and Ti 1.5 eV too high. So a change in the barrier for electrons between insulators was no better than predicting none.", "caveats": ["By our own rule, a cell is partly crystallised if its cations' strongest Bragg peak is over half a perfect crystal's. Glassy ones have 0.15 to 0.4 of it, and some lie between.", "The hybrid's gaps of these glasses can miss those of real films by about 2 eV either way. Silica's is 9.9 eV against a measured 8.9 (Afanas'ev and Stesmans, 2000), and MgO's barriers on GaN are 2.3 eV for holes and 0.1 for electrons, against a measured 1.2 and 2.8 (Supardan and colleagues, 2019)."], "quench_ps": 13.8, "partly_crystallised": false, "strongest_bragg_peak_of_the_cations": 0.177, "barriers_ev": {"electrons": 0.689, "holes": 1.869}, "r2scan_gap_at_one_k_point_ev": 1.612, "largest_force_left_ev_angstrom": 0.039, "structure_from_learned_potential": {"lattice_angstrom": [[9.228, 5.328, 0.0], [-9.228, 5.328, 0.0], [0.0, 0.0, 49.346]], "sites_fractional": [["Si", 0.0005, 0.5027, 0.5543], ["Si", 0.1757, 0.8342, 0.5563], ["Si", 0.0029, 0.0061, 0.5561], ["Si", 0.1671, 0.3419, 0.556], ["Si", 0.3369, 0.6678, 0.5568], ["Si", 0.3296, 0.1666, 0.5553], ["Si", 0.5018, 0.4978, 0.5576], ["Si", 0.6664, 0.835, 0.5579], ["Si", 0.5016, 0.0031, 0.5509], ["Si", 0.6697, 0.337, 0.5544], ["Si", 0.8402, 0.6755, 0.5575], ["Si", 0.8364, 0.1671, 0.5543], ["C", 0.1697, 0.6662, 0.5427], ["C", 0.335, 0.0033, 0.5418], ["C", 0.1673, 0.1728, 0.5426], ["C", 0.3381, 0.5029, 0.5432], ["C", 0.5014, 0.8348, 0.5428], ["C", 0.5008, 0.3324, 0.5432], ["C", 0.6679, 0.6686, 0.5444], ["C", 0.8325, 0.9992, 0.543], ["C", 0.6701, 0.17, 0.542], ["C", 0.8342, 0.5046, 0.5425], ["C", 0.0077, 0.8393, 0.5435], ["C", 0.9993, 0.3352, 0.5417], ["Si", 0.167, 0.6663, 0.5045], ["Si", 0.3329, 0.0003, 0.5038], ["Si", 0.1666, 0.1679, 0.5046], ["Si", 0.3344, 0.5005, 0.505], ["Si", 0.5002, 0.8328, 0.5043], ["Si", 0.5, 0.3337, 0.5046], ["Si", 0.6668, 0.6671, 0.5055], ["Si", 0.8331, 0.9992, 0.5047], ["Si", 0.6673, 0.1673, 0.5036], ["Si", 0.8333, 0.5015, 0.5044], ["Si", 0.0013, 0.8342, 0.5051], ["Si", 0.0003, 0.3335, 0.504], ["C", 0.1667, 0.5, 0.4917], ["C", 0.3333, 0.8333, 0.4917], ["C", 0.1667, 1.0, 0.4917], ["C", 0.3333, 0.3333, 0.4917], ["C", 0.5, 0.6667, 0.4917], ["C", 0.5, 0.1667, 0.4917], ["C", 0.6667, 0.5, 0.4917], ["C", 0.8333, 0.8333, 0.4917], ["C", 0.6667, 1.0, 0.4917], ["C", 0.8333, 0.3333, 0.4917], ["C", 0.0, 0.6667, 0.4917], ["C", 0.0, 0.1667, 0.4917], ["Si", 0.1667, 0.5, 0.4533], ["Si", 0.3333, 0.8333, 0.4533], ["Si", 0.1667, 1.0, 0.4533], ["Si", 0.3333, 0.3333, 0.4533], ["Si", 0.5, 0.6667, 0.4533], ["Si", 0.5, 0.1667, 0.4533], ["Si", 0.6667, 0.5, 0.4533], ["Si", 0.8333, 0.8333, 0.4533], ["Si", 0.6667, 1.0, 0.4533], ["Si", 0.8333, 0.3333, 0.4533], ["Si", 0.0, 0.6667, 0.4533], ["Si", 0.0, 0.1667, 0.4533], ["C", 0.1667, 0.6667, 0.4405], ["C", 0.3333, 0.0, 0.4405], ["C", 0.1667, 0.1667, 0.4405], ["C", 0.3333, 0.5, 0.4405], ["C", 0.5, 0.8333, 0.4405], ["C", 0.5, 0.3333, 0.4405], ["C", 0.6667, 0.6667, 0.4405], ["C", 0.8333, 0.0, 0.4405], ["C", 0.6667, 0.1667, 0.4405], ["C", 0.8333, 0.5, 0.4405], ["C", 0.0, 0.8333, 0.4405], ["C", 0.0, 0.3333, 0.4405], ["Si", 0.1667, 0.6667, 0.4023], ["Si", 0.3333, 0.0, 0.4023], ["Si", 0.1667, 0.1667, 0.4023], ["Si", 0.3333, 0.5, 0.4023], ["Si", 0.5, 0.8333, 0.4023], ["Si", 0.5, 0.3333, 0.4023], ["Si", 0.6667, 0.6667, 0.4023], ["Si", 0.8333, 0.0, 0.4023], ["Si", 0.6667, 0.1667, 0.4023], ["Si", 0.8333, 0.5, 0.4023], ["Si", 0.0, 0.8333, 0.4023], ["Si", 0.0, 0.3333, 0.4023], ["C", 1.0, 0.5, 0.3896], ["C", 0.1667, 0.8333, 0.3896], ["C", 0.0, 0.0, 0.3896], ["C", 0.1667, 0.3333, 0.3896], ["C", 0.3333, 0.6667, 0.3896], ["C", 0.3333, 0.1667, 0.3896], ["C", 0.5, 0.5, 0.3896], ["C", 0.6667, 0.8333, 0.3896], ["C", 0.5, 1.0, 0.3896], ["C", 0.6667, 0.3333, 0.3896], ["C", 0.8333, 0.6667, 0.3896], ["C", 0.8333, 0.1667, 0.3896], ["Si", 1.0, 0.5, 0.3513], ["Si", 0.1667, 0.8333, 0.3513], ["Si", 0.0, 0.0, 0.3513], ["Si", 0.1667, 0.3333, 0.3513], ["Si", 0.3333, 0.6667, 0.3513], ["Si", 0.3333, 0.1667, 0.3513], ["Si", 0.5, 0.5, 0.3513], ["Si", 0.6667, 0.8333, 0.3513], ["Si", 0.5, 1.0, 0.3513], ["Si", 0.6667, 0.3333, 0.3513], ["Si", 0.8333, 0.6667, 0.3513], ["Si", 0.8333, 0.1667, 0.3513], ["C", 0.1667, 0.6667, 0.3385], ["C", 0.3333, 0.0, 0.3385], ["C", 0.1667, 0.1667, 0.3385], ["C", 0.3333, 0.5, 0.3385], ["C", 0.5, 0.8333, 0.3385], ["C", 0.5, 0.3333, 0.3385], ["C", 0.6667, 0.6667, 0.3385], ["C", 0.8333, 0.0, 0.3385], ["C", 0.6667, 0.1667, 0.3385], ["C", 0.8333, 0.5, 0.3385], ["C", 0.0, 0.8333, 0.3385], ["C", 0.0, 0.3333, 0.3385], ["H", 0.1667, 0.6667, 0.3168], ["H", 0.3333, 0.0, 0.3168], ["H", 0.1667, 0.1667, 0.3168], ["H", 0.3333, 0.5, 0.3168], ["H", 0.5, 0.8333, 0.3168], ["H", 0.5, 0.3333, 0.3168], ["H", 0.6667, 0.6667, 0.3168], ["H", 0.8333, 0.0, 0.3168], ["H", 0.6667, 0.1667, 0.3168], ["H", 0.8333, 0.5, 0.3168], ["H", 0.0, 0.8333, 0.3168], ["H", 0.0, 0.3333, 0.3168], ["Si", 0.9987, 0.4971, 0.001], ["Si", 0.1635, 0.8313, 0.0017], ["Si", 0.9992, 1.0, 0.9979], ["Si", 0.1699, 0.3354, 0.0001], ["Si", 0.3331, 0.6662, 0.0005], ["Si", 0.3339, 0.1681, 0.9987], ["Si", 0.5011, 0.5021, 0.001], ["Si", 0.6667, 0.8339, 0.9982], ["Si", 0.4964, 0.998, 0.0002], ["Si", 0.6653, 0.3357, 0.9995], ["Si", 0.8336, 0.6673, 0.0007], ["Si", 0.8331, 0.1688, 0.998], ["C", 0.166, 0.6656, 0.0133], ["C", 0.3308, 0.9998, 0.0123], ["C", 0.1668, 0.1658, 0.0118], ["C", 0.335, 0.5024, 0.0132], ["C", 0.5002, 0.8334, 0.0125], ["C", 0.4992, 0.3334, 0.0129], ["C", 0.668, 0.6689, 0.0124], ["C", 0.8329, 0.0015, 0.0114], ["C", 0.665, 0.1671, 0.0113], ["C", 0.8322, 0.4993, 0.013], ["C", 0.9993, 0.8344, 0.0128], ["C", 0.9997, 0.3319, 0.0125], ["Si", 0.1666, 0.6664, 0.0515], ["Si", 0.3328, 0.0003, 0.051], ["Si", 0.1665, 0.1662, 0.0504], ["Si", 0.3337, 0.5005, 0.0513], ["Si", 0.5005, 0.8334, 0.0509], ["Si", 0.4997, 0.3331, 0.051], ["Si", 0.6671, 0.6675, 0.0509], ["Si", 0.8334, 0.0006, 0.0501], ["Si", 0.6666, 0.1667, 0.0505], ["Si", 0.8327, 0.4996, 0.0512], ["Si", 0.9999, 0.834, 0.0511], ["Si", 0.9996, 0.3324, 0.0508], ["C", 0.1667, 0.5, 0.0637], ["C", 0.3333, 0.8333, 0.0637], ["C", 0.1667, 1.0, 0.0637], ["C", 0.3333, 0.3333, 0.0637], ["C", 0.5, 0.6667, 0.0637], ["C", 0.5, 0.1667, 0.0637], ["C", 0.6667, 0.5, 0.0637], ["C", 0.8333, 0.8333, 0.0637], ["C", 0.6667, 1.0, 0.0637], ["C", 0.8333, 0.3333, 0.0637], ["C", 0.0, 0.6667, 0.0637], ["C", 0.0, 0.1667, 0.0637], ["Si", 0.1667, 0.5, 0.102], ["Si", 0.3333, 0.8333, 0.102], ["Si", 0.1667, 1.0, 0.102], ["Si", 0.3333, 0.3333, 0.102], ["Si", 0.5, 0.6667, 0.102], ["Si", 0.5, 0.1667, 0.102], ["Si", 0.6667, 0.5, 0.102], ["Si", 0.8333, 0.8333, 0.102], ["Si", 0.6667, 1.0, 0.102], ["Si", 0.8333, 0.3333, 0.102], ["Si", 0.0, 0.6667, 0.102], ["Si", 0.0, 0.1667, 0.102], ["C", 0.1667, 0.6667, 0.1148], ["C", 0.3333, 0.0, 0.1148], ["C", 0.1667, 0.1667, 0.1148], ["C", 0.3333, 0.5, 0.1148], ["C", 0.5, 0.8333, 0.1148], ["C", 0.5, 0.3333, 0.1148], ["C", 0.6667, 0.6667, 0.1148], ["C", 0.8333, 0.0, 0.1148], ["C", 0.6667, 0.1667, 0.1148], ["C", 0.8333, 0.5, 0.1148], ["C", 0.0, 0.8333, 0.1148], ["C", 0.0, 0.3333, 0.1148], ["Si", 0.1667, 0.6667, 0.1531], ["Si", 0.3333, 0.0, 0.1531], ["Si", 0.1667, 0.1667, 0.1531], ["Si", 0.3333, 0.5, 0.1531], ["Si", 0.5, 0.8333, 0.1531], ["Si", 0.5, 0.3333, 0.1531], ["Si", 0.6667, 0.6667, 0.1531], ["Si", 0.8333, 0.0, 0.1531], ["Si", 0.6667, 0.1667, 0.1531], ["Si", 0.8333, 0.5, 0.1531], ["Si", 0.0, 0.8333, 0.1531], ["Si", 0.0, 0.3333, 0.1531], ["C", 1.0, 0.5, 0.1657], ["C", 0.1667, 0.8333, 0.1657], ["C", 0.0, 0.0, 0.1657], ["C", 0.1667, 0.3333, 0.1657], ["C", 0.3333, 0.6667, 0.1657], ["C", 0.3333, 0.1667, 0.1657], ["C", 0.5, 0.5, 0.1657], ["C", 0.6667, 0.8333, 0.1657], ["C", 0.5, 1.0, 0.1657], ["C", 0.6667, 0.3333, 0.1657], ["C", 0.8333, 0.6667, 0.1657], ["C", 0.8333, 0.1667, 0.1657], ["Si", 1.0, 0.5, 0.2041], ["Si", 0.1667, 0.8333, 0.2041], ["Si", 0.0, 0.0, 0.2041], ["Si", 0.1667, 0.3333, 0.2041], ["Si", 0.3333, 0.6667, 0.2041], ["Si", 0.3333, 0.1667, 0.2041], ["Si", 0.5, 0.5, 0.2041], ["Si", 0.6667, 0.8333, 0.2041], ["Si", 0.5, 1.0, 0.2041], ["Si", 0.6667, 0.3333, 0.2041], ["Si", 0.8333, 0.6667, 0.2041], ["Si", 0.8333, 0.1667, 0.2041], ["C", 0.1667, 0.6667, 0.2169], ["C", 0.3333, 0.0, 0.2169], ["C", 0.1667, 0.1667, 0.2169], ["C", 0.3333, 0.5, 0.2169], ["C", 0.5, 0.8333, 0.2169], ["C", 0.5, 0.3333, 0.2169], ["C", 0.6667, 0.6667, 0.2169], ["C", 0.8333, 0.0, 0.2169], ["C", 0.6667, 0.1667, 0.2169], ["C", 0.8333, 0.5, 0.2169], ["C", 0.0, 0.8333, 0.2169], ["C", 0.0, 0.3333, 0.2169], ["H", 0.1667, 0.6667, 0.2386], ["H", 0.3333, 0.0, 0.2386], ["H", 0.1667, 0.1667, 0.2386], ["H", 0.3333, 0.5, 0.2386], ["H", 0.5, 0.8333, 0.2386], ["H", 0.5, 0.3333, 0.2386], ["H", 0.6667, 0.6667, 0.2386], ["H", 0.8333, 0.0, 0.2386], ["H", 0.6667, 0.1667, 0.2386], ["H", 0.8333, 0.5, 0.2386], ["H", 0.0, 0.8333, 0.2386], ["H", 0.0, 0.3333, 0.2386], ["Ca", 0.1302, 0.2073, 0.6766], ["O", 0.0292, 0.035, 0.7527], ["O", 0.328, 0.6731, 0.9667], ["Ca", 0.9836, 0.4046, 0.7165], ["Ca", 0.084, 0.2606, 0.7727], ["O", 0.8609, 0.0994, 0.7947], ["O", 0.0666, 0.2462, 0.7183], ["O", 0.8316, 0.1799, 0.9646], ["O", 0.1489, 0.397, 0.9087], ["O", 0.6196, 0.6927, 0.7754], ["Ca", 0.682, 0.5723, 0.8106], ["Al", 0.841, 0.3314, 0.6011], ["O", 0.3072, 0.4051, 0.7912], ["O", 0.6236, 0.1585, 0.9148], ["Ca", 0.3346, 0.4972, 0.9383], ["O", 0.996, 0.9937, 0.9651], ["Al", 0.4177, 0.1271, 0.6715], ["O", 0.1586, 0.3618, 0.5883], ["Ca", 0.4286, 0.6662, 0.8003], ["O", 0.4686, 0.3616, 0.9182], ["O", 0.777, 0.2677, 0.6931], ["O", 0.1907, 0.9459, 0.8426], ["Ca", 0.9101, 0.5146, 0.7798], ["Al", 0.9327, 0.0657, 0.7266], ["O", 0.8606, 0.3735, 0.6351], ["Al", 0.9939, 0.6556, 0.9535], ["O", 0.3452, 0.7268, 0.6455], ["Ca", 0.818, 0.3549, 0.9332], ["O", 0.9187, 0.5697, 0.7352], ["O", 0.6576, 0.3462, 0.9658], ["Ca", 0.3923, 0.091, 0.9127], ["O", 0.2902, 0.4155, 0.6511], ["Al", 0.7725, 0.136, 0.7679], ["O", 0.0026, 0.0228, 0.5886], ["Ca", 0.4748, 0.4398, 0.7582], ["Ca", 0.6808, 0.3711, 0.7271], ["O", 0.1822, 0.3469, 0.9678], ["O", 0.4386, 0.0153, 0.695], ["O", 0.6769, 0.0757, 0.6455], ["Ca", 0.6584, 0.9982, 0.6902], ["O", 0.6525, 0.3973, 0.7803], ["O", 0.3275, 0.2042, 0.6881], ["O", 0.7628, 0.0174, 0.742], ["Al", 0.323, 0.8235, 0.9529], ["O", 0.1631, 0.6369, 0.7044], ["O", 0.4824, 0.5556, 0.8344], ["Ca", 0.1884, 0.8625, 0.7993], ["O", 0.7974, 0.3022, 0.8703], ["O", 0.158, 0.3976, 0.8385], ["O", 0.3496, 0.6749, 0.5894], ["Ca", 0.8226, 0.0091, 0.6189], ["O", 0.5936, 0.0953, 0.7708], ["Al", 0.52, 0.2051, 0.7805], ["O", 0.9861, 0.4901, 0.5875], ["O", 0.5019, 0.4959, 0.9677], ["Ca", 0.2276, 0.0534, 0.728], ["O", 0.6838, 0.3304, 0.5883], ["Ca", 0.1811, 0.2202, 0.6153], ["Ca", 0.9611, 0.8094, 0.8509], ["Al", 0.1027, 0.5244, 0.8296], ["O", 0.4302, 0.21, 0.7506], ["O", 0.6684, 0.6367, 0.6503], ["Ca", 0.5784, 0.5232, 0.8767], ["O", 0.9037, 0.3157, 0.7594], ["Ca", 0.5073, 0.4446, 0.676], ["Ca", 0.5091, 0.6428, 0.62], ["Ca", 0.4404, 0.9214, 0.7363], ["O", 0.9928, 0.5042, 0.9678], ["O", 0.7224, 0.7602, 0.8894], ["O", 0.9138, 0.4114, 0.8208], ["O", 0.1593, 0.8111, 0.9669], ["Al", 0.5016, 0.3465, 0.9521], ["O", 0.3121, 0.26, 0.8486], ["Al", 0.6354, 0.1452, 0.8793], ["Ca", 0.4238, 0.9076, 0.616], ["Ca", 0.3408, 0.6207, 0.6846], ["O", 0.5004, 0.477, 0.5905], ["O", 0.077, 0.848, 0.7029], ["O", 0.5058, 0.7847, 0.7111], ["Ca", 0.858, 0.8922, 0.7829], ["O", 0.5855, 0.5142, 0.7178], ["Ca", 0.1696, 0.5465, 0.6191], ["Al", 0.7834, 0.9445, 0.8816], ["O", 0.9314, 0.0262, 0.8585], ["Al", 0.3491, 0.114, 0.8422], ["O", 0.8512, 0.6726, 0.9673], ["O", 0.3559, 0.1812, 0.9653], ["Al", 0.7309, 0.2512, 0.6587], ["O", 0.0511, 0.5915, 0.8583], ["O", 0.3156, 0.1549, 0.5881], ["O", 0.2111, 0.8387, 0.5881], ["Ca", 0.6528, 0.9966, 0.938], ["O", 0.8535, 0.9559, 0.6984], ["O", 0.4707, 0.1311, 0.8688], ["Ca", 0.8151, 0.574, 0.6277], ["O", 0.4121, 0.1266, 0.8088], ["O", 0.6638, 0.8299, 0.9653], ["Al", 0.863, 0.4622, 0.8522], ["Al", 0.3185, 0.3947, 0.8272], ["O", 0.8494, 0.0239, 0.9139], ["O", 0.8321, 0.1763, 0.5877], ["Ca", 0.9055, 0.8223, 0.672], ["Ca", 0.0923, 0.9057, 0.6151], ["O", 0.9613, 0.6069, 0.9203], ["Ca", 0.6717, 0.752, 0.7284], ["O", 0.927, 0.7487, 0.8043], ["O", 0.0159, 0.7324, 0.6452], ["O", 0.7615, 0.5471, 0.8516], ["Ca", 0.8186, 0.8144, 0.9355], ["O", 0.323, 0.8357, 0.9186], ["O", 0.6557, 0.8404, 0.5908], ["O", 0.0174, 0.0439, 0.6437], ["O", 0.3366, 0.0353, 0.6408], ["O", 0.2055, 0.6514, 0.8051], ["Ca", 0.8428, 0.1637, 0.8359], ["Ca", 0.1481, 0.6153, 0.8985], ["Ca", 0.495, 0.2823, 0.6146], ["Ca", 0.2129, 0.8145, 0.6706], ["O", 0.8575, 0.6901, 0.5896], ["O", 0.5816, 0.2873, 0.6578], ["O", 0.4734, 0.9782, 0.9669], ["Ca", 0.1213, 0.2444, 0.874], ["Al", 0.0844, 0.722, 0.7251], ["O", 0.2095, 0.8382, 0.7508], ["Ca", 0.0223, 0.1865, 0.9406], ["O", 0.6683, 0.0069, 0.8684]]}, "structure_after_r2scan": {"lattice_angstrom": [[9.228, 5.328, 0.0], [-9.228, 5.328, 0.0], [0.0, 0.0, 49.346]], "sites_fractional": [["Si", 0.9982, 0.4991, 0.5552], ["Si", 0.1736, 0.8324, 0.5563], ["Si", 0.0023, 0.0028, 0.5561], ["Si", 0.1667, 0.3374, 0.5561], ["Si", 0.3328, 0.6643, 0.5569], ["Si", 0.3323, 0.1683, 0.5562], ["Si", 0.5008, 0.4994, 0.5563], ["Si", 0.6666, 0.8328, 0.5574], ["Si", 0.5002, 0.0007, 0.5473], ["Si", 0.6676, 0.3365, 0.5544], ["Si", 0.8388, 0.6731, 0.5573], ["Si", 0.8359, 0.1642, 0.554], ["C", 0.1668, 0.6638, 0.5432], ["C", 0.3343, 0.0027, 0.5421], ["C", 0.1679, 0.17, 0.543], ["C", 0.3353, 0.5013, 0.543], ["C", 0.4998, 0.8326, 0.5431], ["C", 0.5004, 0.3327, 0.5429], ["C", 0.6681, 0.6681, 0.5439], ["C", 0.8325, 0.9975, 0.5429], ["C", 0.6689, 0.1685, 0.5422], ["C", 0.8337, 0.5026, 0.5428], ["C", 0.0063, 0.8369, 0.5435], ["C", 0.9991, 0.3333, 0.5422], ["Si", 0.1659, 0.6652, 0.5048], ["Si", 0.3324, 0.0005, 0.5035], ["Si", 0.167, 0.1677, 0.5048], ["Si", 0.3333, 0.4999, 0.5049], ["Si", 0.4997, 0.832, 0.5039], ["Si", 0.4998, 0.3338, 0.5046], ["Si", 0.6674, 0.6672, 0.5053], ["Si", 0.8336, 0.9989, 0.5046], ["Si", 0.6675, 0.1676, 0.5032], ["Si", 0.8333, 0.5013, 0.5046], ["Si", 0.001, 0.8336, 0.5052], ["Si", 0.0005, 0.3333, 0.5043], ["C", 0.1667, 0.5, 0.4917], ["C", 0.3333, 0.8333, 0.4917], ["C", 0.1667, 1.0, 0.4917], ["C", 0.3333, 0.3333, 0.4917], ["C", 0.5, 0.6667, 0.4917], ["C", 0.5, 0.1667, 0.4917], ["C", 0.6667, 0.5, 0.4917], ["C", 0.8333, 0.8333, 0.4917], ["C", 0.6667, 1.0, 0.4917], ["C", 0.8333, 0.3333, 0.4917], ["C", 0.0, 0.6667, 0.4917], ["C", 0.0, 0.1667, 0.4917], ["Si", 0.1667, 0.5, 0.4533], ["Si", 0.3333, 0.8333, 0.4533], ["Si", 0.1667, 1.0, 0.4533], ["Si", 0.3333, 0.3333, 0.4533], ["Si", 0.5, 0.6667, 0.4533], ["Si", 0.5, 0.1667, 0.4533], ["Si", 0.6667, 0.5, 0.4533], ["Si", 0.8333, 0.8333, 0.4533], ["Si", 0.6667, 1.0, 0.4533], ["Si", 0.8333, 0.3333, 0.4533], ["Si", 0.0, 0.6667, 0.4533], ["Si", 0.0, 0.1667, 0.4533], ["C", 0.1667, 0.6667, 0.4405], ["C", 0.3333, 0.0, 0.4405], ["C", 0.1667, 0.1667, 0.4405], ["C", 0.3333, 0.5, 0.4405], ["C", 0.5, 0.8333, 0.4405], ["C", 0.5, 0.3333, 0.4405], ["C", 0.6667, 0.6667, 0.4405], ["C", 0.8333, 0.0, 0.4405], ["C", 0.6667, 0.1667, 0.4405], ["C", 0.8333, 0.5, 0.4405], ["C", 0.0, 0.8333, 0.4405], ["C", 0.0, 0.3333, 0.4405], ["Si", 0.1667, 0.6667, 0.4023], ["Si", 0.3333, 0.0, 0.4023], ["Si", 0.1667, 0.1667, 0.4023], ["Si", 0.3333, 0.5, 0.4023], ["Si", 0.5, 0.8333, 0.4023], ["Si", 0.5, 0.3333, 0.4023], ["Si", 0.6667, 0.6667, 0.4023], ["Si", 0.8333, 0.0, 0.4023], ["Si", 0.6667, 0.1667, 0.4023], ["Si", 0.8333, 0.5, 0.4023], ["Si", 0.0, 0.8333, 0.4023], ["Si", 0.0, 0.3333, 0.4023], ["C", 1.0, 0.5, 0.3896], ["C", 0.1667, 0.8333, 0.3896], ["C", 0.0, 0.0, 0.3896], ["C", 0.1667, 0.3333, 0.3896], ["C", 0.3333, 0.6667, 0.3896], ["C", 0.3333, 0.1667, 0.3896], ["C", 0.5, 0.5, 0.3896], ["C", 0.6667, 0.8333, 0.3896], ["C", 0.5, 1.0, 0.3896], ["C", 0.6667, 0.3333, 0.3896], ["C", 0.8333, 0.6667, 0.3896], ["C", 0.8333, 0.1667, 0.3896], ["Si", 1.0, 0.5, 0.3513], ["Si", 0.1667, 0.8333, 0.3513], ["Si", 0.0, 0.0, 0.3513], ["Si", 0.1667, 0.3333, 0.3513], ["Si", 0.3333, 0.6667, 0.3513], ["Si", 0.3333, 0.1667, 0.3513], ["Si", 0.5, 0.5, 0.3513], ["Si", 0.6667, 0.8333, 0.3513], ["Si", 0.5, 1.0, 0.3513], ["Si", 0.6667, 0.3333, 0.3513], ["Si", 0.8333, 0.6667, 0.3513], ["Si", 0.8333, 0.1667, 0.3513], ["C", 0.1667, 0.6667, 0.3385], ["C", 0.3333, 0.0, 0.3385], ["C", 0.1667, 0.1667, 0.3385], ["C", 0.3333, 0.5, 0.3385], ["C", 0.5, 0.8333, 0.3385], ["C", 0.5, 0.3333, 0.3385], ["C", 0.6667, 0.6667, 0.3385], ["C", 0.8333, 0.0, 0.3385], ["C", 0.6667, 0.1667, 0.3385], ["C", 0.8333, 0.5, 0.3385], ["C", 0.0, 0.8333, 0.3385], ["C", 0.0, 0.3333, 0.3385], ["H", 0.1667, 0.6667, 0.3168], ["H", 0.3333, 0.0, 0.3168], ["H", 0.1667, 0.1667, 0.3168], ["H", 0.3333, 0.5, 0.3168], ["H", 0.5, 0.8333, 0.3168], ["H", 0.5, 0.3333, 0.3168], ["H", 0.6667, 0.6667, 0.3168], ["H", 0.8333, 0.0, 0.3168], ["H", 0.6667, 0.1667, 0.3168], ["H", 0.8333, 0.5, 0.3168], ["H", 0.0, 0.8333, 0.3168], ["H", 0.0, 0.3333, 0.3168], ["Si", 0.9975, 0.4955, 0.0011], ["Si", 0.1623, 0.8294, 0.0017], ["Si", 0.9981, 0.998, 0.9981], ["Si", 0.1681, 0.3332, 0.0003], ["Si", 0.3319, 0.6645, 0.0008], ["Si", 0.3324, 0.166, 0.999], ["Si", 0.4998, 0.5002, 0.0009], ["Si", 0.6654, 0.8319, 0.9985], ["Si", 0.4951, 0.9959, 0.0002], ["Si", 0.6642, 0.3338, 0.9997], ["Si", 0.8329, 0.6652, 0.0008], ["Si", 0.8315, 0.1669, 0.9982], ["C", 0.1648, 0.664, 0.0134], ["C", 0.3297, 0.9981, 0.0123], ["C", 0.1657, 0.1642, 0.0119], ["C", 0.3339, 0.5006, 0.0131], ["C", 0.4993, 0.8319, 0.0127], ["C", 0.4982, 0.3321, 0.013], ["C", 0.6669, 0.6668, 0.0124], ["C", 0.8319, 1.0, 0.0114], ["C", 0.6636, 0.1653, 0.0114], ["C", 0.8311, 0.4976, 0.0131], ["C", 0.9985, 0.8327, 0.0128], ["C", 0.9985, 0.3305, 0.0125], ["Si", 0.1664, 0.666, 0.0514], ["Si", 0.3324, 0.9999, 0.0509], ["Si", 0.1663, 0.1658, 0.0504], ["Si", 0.3335, 0.5003, 0.0512], ["Si", 0.5004, 0.8331, 0.0509], ["Si", 0.4995, 0.3329, 0.051], ["Si", 0.6669, 0.667, 0.0508], ["Si", 0.8332, 0.0003, 0.0501], ["Si", 0.6662, 0.1663, 0.0504], ["Si", 0.8325, 0.4992, 0.0511], ["Si", 0.9998, 0.8337, 0.051], ["Si", 0.9994, 0.3322, 0.0508], ["C", 0.1667, 0.5, 0.0637], ["C", 0.3333, 0.8333, 0.0637], ["C", 0.1667, 1.0, 0.0637], ["C", 0.3333, 0.3333, 0.0637], ["C", 0.5, 0.6667, 0.0637], ["C", 0.5, 0.1667, 0.0637], ["C", 0.6667, 0.5, 0.0637], ["C", 0.8333, 0.8333, 0.0637], ["C", 0.6667, 1.0, 0.0637], ["C", 0.8333, 0.3333, 0.0637], ["C", 0.0, 0.6667, 0.0637], ["C", 0.0, 0.1667, 0.0637], ["Si", 0.1667, 0.5, 0.102], ["Si", 0.3333, 0.8333, 0.102], ["Si", 0.1667, 1.0, 0.102], ["Si", 0.3333, 0.3333, 0.102], ["Si", 0.5, 0.6667, 0.102], ["Si", 0.5, 0.1667, 0.102], ["Si", 0.6667, 0.5, 0.102], ["Si", 0.8333, 0.8333, 0.102], ["Si", 0.6667, 1.0, 0.102], ["Si", 0.8333, 0.3333, 0.102], ["Si", 0.0, 0.6667, 0.102], ["Si", 0.0, 0.1667, 0.102], ["C", 0.1667, 0.6667, 0.1148], ["C", 0.3333, 0.0, 0.1148], ["C", 0.1667, 0.1667, 0.1148], ["C", 0.3333, 0.5, 0.1148], ["C", 0.5, 0.8333, 0.1148], ["C", 0.5, 0.3333, 0.1148], ["C", 0.6667, 0.6667, 0.1148], ["C", 0.8333, 0.0, 0.1148], ["C", 0.6667, 0.1667, 0.1148], ["C", 0.8333, 0.5, 0.1148], ["C", 0.0, 0.8333, 0.1148], ["C", 0.0, 0.3333, 0.1148], ["Si", 0.1667, 0.6667, 0.1531], ["Si", 0.3333, 0.0, 0.1531], ["Si", 0.1667, 0.1667, 0.1531], ["Si", 0.3333, 0.5, 0.1531], ["Si", 0.5, 0.8333, 0.1531], ["Si", 0.5, 0.3333, 0.1531], ["Si", 0.6667, 0.6667, 0.1531], ["Si", 0.8333, 0.0, 0.1531], ["Si", 0.6667, 0.1667, 0.1531], ["Si", 0.8333, 0.5, 0.1531], ["Si", 0.0, 0.8333, 0.1531], ["Si", 0.0, 0.3333, 0.1531], ["C", 1.0, 0.5, 0.1657], ["C", 0.1667, 0.8333, 0.1657], ["C", 0.0, 0.0, 0.1657], ["C", 0.1667, 0.3333, 0.1657], ["C", 0.3333, 0.6667, 0.1657], ["C", 0.3333, 0.1667, 0.1657], ["C", 0.5, 0.5, 0.1657], ["C", 0.6667, 0.8333, 0.1657], ["C", 0.5, 1.0, 0.1657], ["C", 0.6667, 0.3333, 0.1657], ["C", 0.8333, 0.6667, 0.1657], ["C", 0.8333, 0.1667, 0.1657], ["Si", 1.0, 0.5, 0.2041], ["Si", 0.1667, 0.8333, 0.2041], ["Si", 0.0, 0.0, 0.2041], ["Si", 0.1667, 0.3333, 0.2041], ["Si", 0.3333, 0.6667, 0.2041], ["Si", 0.3333, 0.1667, 0.2041], ["Si", 0.5, 0.5, 0.2041], ["Si", 0.6667, 0.8333, 0.2041], ["Si", 0.5, 1.0, 0.2041], ["Si", 0.6667, 0.3333, 0.2041], ["Si", 0.8333, 0.6667, 0.2041], ["Si", 0.8333, 0.1667, 0.2041], ["C", 0.1667, 0.6667, 0.2169], ["C", 0.3333, 0.0, 0.2169], ["C", 0.1667, 0.1667, 0.2169], ["C", 0.3333, 0.5, 0.2169], ["C", 0.5, 0.8333, 0.2169], ["C", 0.5, 0.3333, 0.2169], ["C", 0.6667, 0.6667, 0.2169], ["C", 0.8333, 0.0, 0.2169], ["C", 0.6667, 0.1667, 0.2169], ["C", 0.8333, 0.5, 0.2169], ["C", 0.0, 0.8333, 0.2169], ["C", 0.0, 0.3333, 0.2169], ["H", 0.1667, 0.6667, 0.2386], ["H", 0.3333, 0.0, 0.2386], ["H", 0.1667, 0.1667, 0.2386], ["H", 0.3333, 0.5, 0.2386], ["H", 0.5, 0.8333, 0.2386], ["H", 0.5, 0.3333, 0.2386], ["H", 0.6667, 0.6667, 0.2386], ["H", 0.8333, 0.0, 0.2386], ["H", 0.6667, 0.1667, 0.2386], ["H", 0.8333, 0.5, 0.2386], ["H", 0.0, 0.8333, 0.2386], ["H", 0.0, 0.3333, 0.2386], ["Ca", 0.1063, 0.1753, 0.6771], ["O", 0.0053, 0.0021, 0.7527], ["O", 0.3265, 0.6704, 0.967], ["Ca", 0.9537, 0.3679, 0.7163], ["Ca", 0.0597, 0.2268, 0.7724], ["O", 0.8396, 0.0671, 0.7952], ["O", 0.0352, 0.2095, 0.7182], ["O", 0.8286, 0.1762, 0.9648], ["O", 0.146, 0.3889, 0.9089], ["O", 0.6015, 0.6576, 0.776], ["Ca", 0.6638, 0.541, 0.8118], ["Al", 0.8305, 0.319, 0.6011], ["O", 0.2851, 0.3731, 0.7915], ["O", 0.6191, 0.1507, 0.9147], ["Ca", 0.3291, 0.4937, 0.939], ["O", 0.9945, 0.9907, 0.9652], ["Al", 0.3858, 0.0865, 0.6721], ["O", 0.1588, 0.3479, 0.5888], ["Ca", 0.4121, 0.6362, 0.8009], ["O", 0.468, 0.3522, 0.9182], ["O", 0.7465, 0.2305, 0.6927], ["O", 0.1724, 0.9128, 0.845], ["Ca", 0.8821, 0.4776, 0.7795], ["Al", 0.9049, 0.029, 0.7269], ["O", 0.8333, 0.3415, 0.6356], ["Al", 0.9933, 0.6522, 0.9533], ["O", 0.3336, 0.6986, 0.6465], ["Ca", 0.8136, 0.35, 0.9336], ["O", 0.8912, 0.5332, 0.7352], ["O", 0.6554, 0.3428, 0.966], ["Ca", 0.3886, 0.0863, 0.9132], ["O", 0.2604, 0.3786, 0.6515], ["Al", 0.7466, 0.0998, 0.7687], ["O", 0.0004, 0.0135, 0.5888], ["Ca", 0.4555, 0.4061, 0.7595], ["Ca", 0.6498, 0.3288, 0.7271], ["O", 0.1778, 0.342, 0.9679], ["O", 0.413, 0.9798, 0.6962], ["O", 0.6504, 0.0394, 0.6451], ["Ca", 0.6304, 0.9622, 0.6904], ["O", 0.6273, 0.3599, 0.7821], ["O", 0.3004, 0.1677, 0.6891], ["O", 0.7363, 0.9812, 0.7427], ["Al", 0.3213, 0.82, 0.9531], ["O", 0.1389, 0.5988, 0.7056], ["O", 0.463, 0.5236, 0.8349], ["Ca", 0.1678, 0.8287, 0.8013], ["O", 0.7864, 0.2785, 0.8694], ["O", 0.1384, 0.3669, 0.8389], ["O", 0.343, 0.6693, 0.5897], ["Ca", 0.815, 0.0013, 0.6181], ["O", 0.5672, 0.0562, 0.7721], ["Al", 0.4945, 0.1675, 0.7812], ["O", 0.98, 0.4798, 0.5888], ["O", 0.4992, 0.4922, 0.9675], ["Ca", 0.2053, 0.017, 0.7291], ["O", 0.6786, 0.3276, 0.5883], ["Ca", 0.1701, 0.1951, 0.6156], ["Ca", 0.9421, 0.784, 0.8526], ["Al", 0.0892, 0.4983, 0.8299], ["O", 0.4122, 0.1771, 0.7507], ["O", 0.6284, 0.564, 0.6456], ["Ca", 0.5694, 0.5077, 0.8782], ["O", 0.875, 0.2793, 0.7594], ["Ca", 0.4781, 0.4025, 0.6765], ["Ca", 0.5096, 0.6432, 0.6189], ["Ca", 0.4145, 0.8816, 0.7374], ["O", 0.9906, 0.501, 0.9678], ["O", 0.7168, 0.7446, 0.8904], ["O", 0.9009, 0.3894, 0.8205], ["O", 0.1576, 0.8076, 0.9669], ["Al", 0.4992, 0.3421, 0.9525], ["O", 0.2896, 0.2265, 0.8486], ["Al", 0.6243, 0.1254, 0.8793], ["Ca", 0.404, 0.8893, 0.6185], ["Ca", 0.3162, 0.5831, 0.6853], ["O", 0.4995, 0.4861, 0.589], ["O", 0.0545, 0.8127, 0.7038], ["O", 0.4808, 0.7468, 0.7116], ["Ca", 0.8381, 0.8599, 0.7837], ["O", 0.5593, 0.4782, 0.718], ["Ca", 0.1691, 0.518, 0.6191], ["Al", 0.776, 0.9282, 0.8825], ["O", 0.9216, 0.0054, 0.859], ["Al", 0.3286, 0.0819, 0.843], ["O", 0.8509, 0.6685, 0.9674], ["O", 0.3534, 0.1782, 0.9656], ["Al", 0.7001, 0.2145, 0.6582], ["O", 0.0381, 0.5664, 0.8583], ["O", 0.3301, 0.1634, 0.5891], ["O", 0.2105, 0.842, 0.5881], ["Ca", 0.6509, 0.9923, 0.9384], ["O", 0.8228, 0.9138, 0.6993], ["O", 0.4586, 0.109, 0.8686], ["Ca", 0.8119, 0.5527, 0.6258], ["O", 0.38, 0.0868, 0.8087], ["O", 0.6617, 0.8271, 0.9655], ["Al", 0.8508, 0.4399, 0.8522], ["Al", 0.298, 0.3626, 0.8275], ["O", 0.847, 0.0142, 0.9142], ["O", 0.8257, 0.1678, 0.5875], ["Ca", 0.8943, 0.7971, 0.6729], ["Ca", 0.0723, 0.8786, 0.6159], ["O", 0.9609, 0.6042, 0.92], ["Ca", 0.6475, 0.7156, 0.7292], ["O", 0.9072, 0.7198, 0.8057], ["O", 0.997, 0.7047, 0.6462], ["O", 0.7484, 0.5239, 0.8528], ["Ca", 0.8141, 0.8072, 0.9365], ["O", 0.32, 0.8297, 0.9188], ["O", 0.6532, 0.8354, 0.5902], ["O", 0.9947, 0.0133, 0.6442], ["O", 0.2925, 0.9814, 0.6438], ["O", 0.1981, 0.6278, 0.8064], ["Ca", 0.8366, 0.1424, 0.8365], ["Ca", 0.1473, 0.6123, 0.8977], ["Ca", 0.5043, 0.3198, 0.6153], ["Ca", 0.1903, 0.7763, 0.6717], ["O", 0.8551, 0.6859, 0.5897], ["O", 0.5458, 0.241, 0.6573], ["O", 0.4714, 0.9747, 0.967], ["Ca", 0.1095, 0.2238, 0.8755], ["Al", 0.0595, 0.6849, 0.7259], ["O", 0.1834, 0.8002, 0.7516], ["Ca", 0.017, 0.1814, 0.9412], ["O", 0.6575, 0.9858, 0.8696]]}, "definitions": "The barrier for holes is the channel's valence edge less the insulator's, and that for electrons is the insulator's conduction edge less the channel's. By our own rule, the glass's valence edge passes over one filled level for every 20 anions, which in oxides usually puts it 0.2 to 0.7 eV under the highest, and with nitrogen can put it further. Its conduction edge passes over up to as many empty levels that are spread over fewer than ten atoms.", "run_times": ["r²SCAN and HSE06 on the channel's crystal (8 atoms): 8 s on 16 vCPUs (Intel Xeon).", "melt, quench and vibrations of the glass with PET-MAD, 6 runs (116 atoms): 1,738 to 2,181 s each on 4 vCPUs (AMD EPYC, Intel Xeon).", "r²SCAN relaxation of the glass in the DFT code, 6 runs (116 atoms): 203 to 557 s each on 16 vCPUs (Intel Xeon).", "levels of the glass in the DFT code, once with HSE06 and twice with dielectric-dependent PBE0, 6 runs (116 atoms): 279 to 440 s each on 16 vCPUs (AMD EPYC, Intel Xeon).", "melt and quench of the insulator on the channel with PET-MAD, 10 runs (294 atoms): 1,070 to 1,887 s each on 16 vCPUs (AMD EPYC, Intel Xeon).", "r²SCAN relaxation of the stack in the DFT code, 10 runs (390 atoms): 226 to 689 s each on 16 vCPUs (AMD EPYC, Intel Xeon)."]}